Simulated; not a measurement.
{"formula": "Sc2Cu3Ga", "space_group": "R-3m", "property": "optical response and colour of a metal", "method": {"name": "r²SCAN", "program": "dft", "known_error": "In our tests on 21 metals, its reflectance near 633 nm missed the measured one by 4 percentage points in the median, but by 19 to 28 in copper, TiN and AuAl₂, and in an earlier test by 38 in VN."}, "notes": ["The spectrum is that of independent particles, without local fields or spin–orbit coupling. The free electrons' damping isn't calculated, but taken as 0.1 eV. The transitions between bands are smeared by 0.1 eV, and their lifetimes, which would smooth peaks and dips, are left out.", "A reflectance is a flat surface's at normal incidence, and the colour is that of its mirror reflection in daylight. They and ε are means over polarisations. The film is free-standing and has that mean ε, and the sunlight is AM1.5G. The sphere is far smaller than the wavelength, and a value for a range is a mean over photon energy.", "r²SCAN puts the filled d bands of Cu too high, so any transitions from them begin too low, in a true metal by some tenths of an eV.", "The lowest plasmon is taken as the first energy at which ε₁ rises through zero with an ε₂ under 2, or under 5 if that zero is sharp. The strongest peak of energy loss can lie far higher. Over 8 eV ε₁ often grazes zero, so the plasmon can be many eV wide, and another zero could have counted. Its energy hasn't been tested against measurement."], "values": {"unscreened_plasma_energy_of_free_electrons_eV": 4.59, "least_unscreened_plasma_energy_over_polarisations_eV": 4.38, "polarisation_of_plasmon_and_onset": "along c", "lowest_plasmon_eV": 14.02, "interband_onset_eV": null, "reflectance_percent": {"450 nm": 41, "550 nm": 54, "633 nm": 56, "650 nm": 57}, "permittivity_at_633_nm": {"ε1": -5.2, "ε2": 12}, "interband_ε2": {"0.5 eV": 102, "0.75 eV": 54, "1 eV": 30, "1.25 eV": 24, "1.5 eV": 18, "2 eV": 12, "3 eV": 9.2, "5 eV": 9.7}, "plasmonic_quality_−ε1/ε2_at_633_nm": 0.42, "colour_CIELAB": {"L*": 78, "a*": -1, "b*": 12, "C*": 12}, "sunlight_absorbed_by_an_opaque_piece_percent": 38, "daylight_through_a_10_nm_film_percent": 38, "width_of_hyperbolic_range_eV": 0.0, "absorption_of_a_small_sphere_in_water_um2_per_um3": {"400 to 700 nm": 24, "700 to 1350 nm": 5.5}, "mean_interband_ε2_from_800_to_2500_nm": 41}, "structure": {"cell": {"a": 5.082, "c": 12.278}, "sites": [["Sc", "6c", 0, 0, 0.3746], ["Cu", "9d", 0.5, 0, 0.5], ["Ga", "3a", 0, 0, 0]], "relaxed_in": "r²SCAN", "starting_structure": "a calculated one from the Alexandria database"}, "ground_state": {"method": "r²SCAN", "program": "dft", "energy_above_hull_meV_per_atom": 31, "magnetic_order": "none"}, "notes_on_the_results": {"notes": ["The free electrons' plasma energy is 4.59 eV (4.4 across c and 5.0 along c). The plasmon is given for light polarised along c, where the crystal conducts best. That polarisation's ε₁ first rises through zero at 2.72 eV, but with an ε₂ of 7.1 that is too damped to count as a plasmon. The lowest zero that is sharp, or has little loss, is the plasmon at 14.02 eV.", "Up to 8 eV, the mean ε₂ of the transitions between bands has a local peak of 11 at 4.8 eV. For light polarised along c, the ε₂ of the transitions between bands is already over 1 at 0.3 eV, the lowest energy that is looked at, so no onset is given. A clear window, in which it stays under 1 just above the plasmon, is looked for only where the plasmon lies under 5 eV.", "At 633 nm, depending on the polarisation, it reflects 55% across c and 58% along c, a contrast of 3 points.", "The absorption of a small sphere of it in water has no strong, clear peak between 0.5 and 5 eV, but rises to 54 μm² per μm³ by 5 eV. The sphere's plasmon needs ε₁ near −3.5 and a small ε₂.", "From 3.68 eV to 4.16 eV, ε₁ is negative for one polarisation and positive for another, and that is the widest of several such stretches. But to count as hyperbolic it has to be larger in size than ε₂ in both, and no such range is 0.05 eV wide. Within that stretch it comes nearest at 4.00 eV, where ε is −0.57 + 8.7i across c and 0.67 + 10i along c."]}, "run_times": {"this_property": ["r²SCAN single point with independent-particle optics (6 atoms, 9×9×9 k-mesh, 87 bands, k·p interpolation between the k-points): 52 s on 4 vCPUs (AMD EPYC)."]}}